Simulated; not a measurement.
{"formula": "NbCoP", "space_group": "Pnma", "property": "shifts of the vibrations at Γ with pressure", "method": {"name": "harmonic modes at Γ, from force constants by displacements in r²SCAN, in cells with 2% less and more volume, with the shape and atoms relaxed, in the same magnetic order", "program": "The DFT code, with our own scripts for the modes and their slopes", "known_error": "In our only test on a metal, Sb, the slope was nearly twice the measured one, while in 14 insulators without moments, half of 62 measured slopes, all under 10 cm⁻¹ per GPa, were met within 0.4."}, "notes": ["A Grüneisen parameter is −d ln ν/d ln V, and a slope is that times the frequency over the bulk modulus, both at zero pressure and 0 K.", "In our tests, two codes' Grüneisen parameters differed by up to 0.15 for lines above 170 cm⁻¹, and mostly by up to 0.4 for those from 90 to 150, and none under 90 was compared. For a line near 90 cm⁻¹ that pressure softens fast, they were −5.9 and −4.4.", "In our tests on 20 non-magnetic metals in r²SCAN, 1.5 times the k-points along each axis changed the highest line's Grüneisen parameter by 3% or less in 18, and by 10 and 14% in the other two.", "The k-points can move a metal's low modes far: in our tests a denser mesh raised one by half in one metal, and made a large imaginary one real in another.", "The remaining notes are on the crystal's structure and ground state.", "r²SCAN can give a metal moments that are too large, or that the real one lacks, and can choose the wrong order."], "caution": "Some of these results are doubtful; see the notes after them.", "values": {"highest_mode_slope_cm-1_per_GPa": 2.6, "highest_mode_gruneisen_parameter": 1.54, "least_gruneisen_parameter_of_modes_from_50_cm-1": 1.1, "modes": [{"frequency_cm-1": 145, "symmetry": "B1u", "allowed_in": "infrared", "gruneisen_parameter": 2.1, "slope_cm-1_per_GPa": 1.2, "kinetic_energy_and_motion": "Co 49%, Nb 40%"}, {"frequency_cm-1": 155, "symmetry": "B1g", "allowed_in": "Raman", "gruneisen_parameter": 2.3, "slope_cm-1_per_GPa": 1.5, "kinetic_energy_and_motion": "Nb 91%"}, {"frequency_cm-1": 155, "symmetry": "Au", "allowed_in": "neither Raman nor infrared", "gruneisen_parameter": 2.4, "slope_cm-1_per_GPa": 1.5, "kinetic_energy_and_motion": "Co 76%"}, {"frequency_cm-1": 167, "symmetry": "Ag", "allowed_in": "Raman", "gruneisen_parameter": 1.1, "slope_cm-1_per_GPa": 0.8, "kinetic_energy_and_motion": "Nb 69%, Co 22%"}, {"frequency_cm-1": 169, "symmetry": "B3u", "allowed_in": "infrared", "gruneisen_parameter": 2.2, "slope_cm-1_per_GPa": 1.5, "kinetic_energy_and_motion": "Nb 57%, Co 43%"}, {"frequency_cm-1": 173, "symmetry": "B2g", "allowed_in": "Raman", "gruneisen_parameter": 1.93, "slope_cm-1_per_GPa": 1.4, "kinetic_energy_and_motion": "Nb 66%, Co 24%"}, {"frequency_cm-1": 183, "symmetry": "Au", "allowed_in": "neither Raman nor infrared", "gruneisen_parameter": 2.17, "slope_cm-1_per_GPa": 1.6, "kinetic_energy_and_motion": "Nb 85%"}, {"frequency_cm-1": 189, "symmetry": "Ag", "allowed_in": "Raman", "gruneisen_parameter": 1.44, "slope_cm-1_per_GPa": 1.1, "kinetic_energy_and_motion": "Nb 77%, P 21%"}, {"frequency_cm-1": 190, "symmetry": "B3g", "allowed_in": "Raman", "gruneisen_parameter": 2.16, "slope_cm-1_per_GPa": 1.7, "kinetic_energy_and_motion": "Nb 80%, Co 19%"}, {"frequency_cm-1": 205, "symmetry": "B1g", "allowed_in": "Raman", "gruneisen_parameter": 1.62, "slope_cm-1_per_GPa": 1.4, "kinetic_energy_and_motion": "Co 83%, P 16%"}, {"frequency_cm-1": 212, "symmetry": "B2u", "allowed_in": "infrared", "gruneisen_parameter": 2.4, "slope_cm-1_per_GPa": 2.1, "kinetic_energy_and_motion": "Co 57%, Nb 42%"}, {"frequency_cm-1": 215, "symmetry": "B3u", "allowed_in": "infrared", "gruneisen_parameter": 2.08, "slope_cm-1_per_GPa": 1.8, "kinetic_energy_and_motion": "Co 53%, Nb 45%"}, {"frequency_cm-1": 218, "symmetry": "Ag", "allowed_in": "Raman", "gruneisen_parameter": 1.9, "slope_cm-1_per_GPa": 1.7, "kinetic_energy_and_motion": "Co 83%"}, {"frequency_cm-1": 219, "symmetry": "B3g", "allowed_in": "Raman", "gruneisen_parameter": 1.85, "slope_cm-1_per_GPa": 1.6, "kinetic_energy_and_motion": "Co 68%, Nb 20%"}, {"frequency_cm-1": 220, "symmetry": "B2g", "allowed_in": "Raman", "gruneisen_parameter": 1.83, "slope_cm-1_per_GPa": 1.6, "kinetic_energy_and_motion": "Nb 80%, Co 17%"}, {"frequency_cm-1": 226, "symmetry": "B1u", "allowed_in": "infrared", "gruneisen_parameter": 2.16, "slope_cm-1_per_GPa": 2.0, "kinetic_energy_and_motion": "Co 53%, Nb 45%"}, {"frequency_cm-1": 239, "symmetry": "B3u", "allowed_in": "infrared", "gruneisen_parameter": 2.11, "slope_cm-1_per_GPa": 2.0, "kinetic_energy_and_motion": "Co 52%, Nb 37%"}, {"frequency_cm-1": 243, "symmetry": "B2g", "allowed_in": "Raman", "gruneisen_parameter": 2.18, "slope_cm-1_per_GPa": 2.1, "kinetic_energy_and_motion": "Co 62%, Nb 34%"}, {"frequency_cm-1": 247, "symmetry": "Ag", "allowed_in": "Raman", "gruneisen_parameter": 1.54, "slope_cm-1_per_GPa": 1.6, "kinetic_energy_and_motion": "Co 77%, Nb 19%"}, {"frequency_cm-1": 248, "symmetry": "B1u", "allowed_in": "infrared", "gruneisen_parameter": 2.05, "slope_cm-1_per_GPa": 2.1, "kinetic_energy_and_motion": "Nb 54%, Co 41%"}, {"frequency_cm-1": 250, "symmetry": "B2g", "allowed_in": "Raman", "gruneisen_parameter": 1.22, "slope_cm-1_per_GPa": 1.2, "kinetic_energy_and_motion": "Co 92%"}, {"frequency_cm-1": 334, "symmetry": "B1u", "allowed_in": "infrared", "gruneisen_parameter": 2.22, "slope_cm-1_per_GPa": 3.0, "kinetic_energy_and_motion": "P 75%, Co 22%; stretches Co–P"}, {"frequency_cm-1": 349, "symmetry": "Ag", "allowed_in": "Raman", "gruneisen_parameter": 2.04, "slope_cm-1_per_GPa": 2.9, "kinetic_energy_and_motion": "P 83%; stretches Co–P"}, {"frequency_cm-1": 352, "symmetry": "B3u", "allowed_in": "infrared", "gruneisen_parameter": 1.83, "slope_cm-1_per_GPa": 2.6, "kinetic_energy_and_motion": "P 87%; stretches Co–P"}, {"frequency_cm-1": 362, "symmetry": "B2g", "allowed_in": "Raman", "gruneisen_parameter": 1.86, "slope_cm-1_per_GPa": 2.7, "kinetic_energy_and_motion": "P 84%; stretches Co–P"}, {"frequency_cm-1": 385, "symmetry": "B3u", "allowed_in": "infrared", "gruneisen_parameter": 1.68, "slope_cm-1_per_GPa": 2.6, "kinetic_energy_and_motion": "P 83%; stretches Co–P"}, {"frequency_cm-1": 389, "symmetry": "B3g", "allowed_in": "Raman", "gruneisen_parameter": 1.9, "slope_cm-1_per_GPa": 3.0, "kinetic_energy_and_motion": "P 86%; stretches Co–P"}, {"frequency_cm-1": 390, "symmetry": "Au", "allowed_in": "neither Raman nor infrared", "gruneisen_parameter": 1.85, "slope_cm-1_per_GPa": 2.9, "kinetic_energy_and_motion": "P 88%; stretches Co–P"}, {"frequency_cm-1": 393, "symmetry": "B2u", "allowed_in": "infrared", "gruneisen_parameter": 1.85, "slope_cm-1_per_GPa": 3.0, "kinetic_energy_and_motion": "P 82%; stretches Co–P"}, {"frequency_cm-1": 393, "symmetry": "Ag", "allowed_in": "Raman", "gruneisen_parameter": 1.78, "slope_cm-1_per_GPa": 2.8, "kinetic_energy_and_motion": "P 80%; stretches Co–P"}, {"frequency_cm-1": 402, "symmetry": "B1g", "allowed_in": "Raman", "gruneisen_parameter": 1.94, "slope_cm-1_per_GPa": 3.2, "kinetic_energy_and_motion": "P 79%; stretches Co–P"}, {"frequency_cm-1": 410, "symmetry": "B2g", "allowed_in": "Raman", "gruneisen_parameter": 1.5, "slope_cm-1_per_GPa": 2.5, "kinetic_energy_and_motion": "P 97%; stretches Co–P"}, {"frequency_cm-1": 416, "symmetry": "B1u", "allowed_in": "infrared", "gruneisen_parameter": 1.54, "slope_cm-1_per_GPa": 2.6, "kinetic_energy_and_motion": "P 90%; stretches Co–P"}], "bulk_modulus_GPa": 246, "percent_change_of_axes_for_1_percent_of_volume": {"a": 0.33, "b": 0.31, "c": 0.35}}, "structure": {"cell": {"a": 6.11, "b": 3.578, "c": 6.951}, "sites": [["Nb", "4c", 0.0218, 0.25, 0.1724], ["Co", "4c", 0.1436, 0.25, 0.5644], ["P", "4c", 0.2803, 0.25, 0.881]], "relaxed_in": "r²SCAN", "starting_structure": "a calculated one from the Materials Project"}, "ground_state": {"method": "r²SCAN", "program": "dft", "energy_above_hull_meV_per_atom": 0, "magnetic_order": "ferromagnetic"}, "notes_on_the_results": {"notes": ["If it's really a metal, free electrons largely hide the infrared lines.", "A separate calculation of its harmonic spectrum, by frozen waves, found no imaginary mode at its own wavevectors."]}, "run_times": {"this_property": ["r²SCAN relaxation in a fixed cell, 6 runs (12 atoms, 588 k-points, spin-polarised): from 23 s (2 steps) to 45 s (4 steps) on 16 vCPUs (AMD EPYC), summing to 3.4 min.", "r²SCAN finite-difference Γ-point phonons with their ground state, 3 runs (12 atoms, 588 k-points, spin-polarised): 16 to 18 min each on 16 vCPUs (AMD EPYC), summing to 51 min.", "Together these used 15 vCPU-hours."]}}